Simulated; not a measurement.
{"formula": "LaAuN", "space_group": "I4/mmm", "property": "relaxed structure and formation energy", "method": {"name": "r²SCAN", "program": "dft", "known_error": "On compounds other than oxides and halides in our tests, it missed measured formation enthalpies by 0.06 eV per atom and volumes by 1.6% on average. Its competing phases and elements may have used any of our builds. Put on one zero, their energies agreed within 0.13 meV per atom in nine of ten, but about one magnetic run in fifty ended in another state."}, "notes": ["A learned potential took the relaxation's first steps, and DFT finished it. No distortion of lower symmetry was looked for, except any that an order of spins or orbitals brings, so the crystal may be unstable against one.", "The values with spin–orbit coupling rest on a further run, with no atom moved. All the others leave it out.", "The hull is built from a list of measured and predicted phases of these elements, in the same method. Most of those were relaxed by a learned potential and then loosely by DFT, which in a few left the potential's cell as it was.", "In our tests the cohesive energies of 22 transition metals missed by 0.4 eV per atom on average, and a compound carries its elements' errors in proportion.", "The formation energy is relative to double hcp La, fcc Au and N₂ molecules.", "Our list of phases has no other structure of this formula, so none was compared."], "caution": "Some of these results are doubtful; see the notes after them.", "values": {"formation_energy_eV_per_atom": -1.008, "energy_above_hull_meV_per_atom": 42, "cohesive_energy_eV_per_atom": 5.06, "band_gap_eV": 0.43, "gap_is_direct": false, "least_direct_gap_eV": 0.72, "density_g_per_cm3": 9.31, "volume_Å3_per_atom": 20.8, "magnetic_order": "none", "formation_energy_with_spin_orbit_eV_per_atom": -1.004, "band_gap_with_spin_orbit_eV": 0.49, "least_direct_gap_with_spin_orbit_eV": 0.63, "dimensions_of_bonding": 3, "is_polar": false, "nearest_neighbours_Å": {"Au–N": 2.21, "La–N": 2.35}, "neighbours": {"La": "5 N (1 at 2.35 and 4 at 2.65 Å), 4 Au at 3.26 Å and 8 La (4 at 3.72 and 4 at 3.73 Å)", "Au": "1 N at 2.21 Å, 1 Au at 2.53 Å (N–Au–Au 180°) and 4 La at 3.26 Å", "N": "1 Au at 2.21 Å and 5 La (1 at 2.35 and 4 at 2.65 Å) [NAuLa₅ octahedron, uneven bonds, angles 84 to 96°]"}, "lowest_mixture_of_other_formulas": [{"formula": "La14Au51", "space_group": "P-6", "share_of_atoms": 0.425, "formation_energy_eV_per_atom": -0.712, "structure_is_from": "the Materials Project"}, {"formula": "LaN", "space_group": "I4mm", "share_of_atoms": 0.301, "formation_energy_eV_per_atom": -1.531, "structure_is_from": "our own calculations"}, {"formula": "LaN2", "space_group": "C2/c", "share_of_atoms": 0.275, "formation_energy_eV_per_atom": -1.047, "structure_is_from": "OQMD"}], "energy_above_that_mixture_meV_per_atom": 42}, "structure": {"cell": {"a": 3.723, "c": 18.014}, "sites": [["La", "4e", 0, 0, 0.1767], ["Au", "4e", 0, 0, 0.4298], ["N", "4e", 0, 0, 0.3072]], "relaxed_in": "r²SCAN", "before_relaxation": {"source": "a calculated one from the Alexandria database", "space_group": "I4/mmm", "cell": {"a": 3.731, "c": 18.191}, "sites": [["La", "4e", 0, 0, 0.1776], ["Au", "4e", 0, 0, 0.4295], ["N", "4e", 0, 0, 0.3067]]}}, "notes_on_the_results": {"notes": ["With a gap as narrow as this crystal's, r²SCAN can put the wrong valley lowest, as it does in Ge.", "Through its 5 N, La shares edges with 8 La, and corners with 4 La (La–N–La 167°). That count leaves out Au.", "The LaN in the mixture lies 12 meV per atom below a measured form, which is in space group Fm-3m (COD 1537959).", "No moments survive from a start with parallel spins.", "The band gap is indirect, from the zone-boundary point k = (0.5, 0.5, 0.5) to the zone-boundary point k = (0, 0, 1). The least direct gap lies at the zone-boundary point k = (0.5, 0.5, 0). Here k is in the reciprocal axes of the conventional cell.", "In r²SCAN, a gap as narrow as this crystal's is often half the real one, or less."]}, "run_times": {"relaxation_and_ground_state": ["The learned potential PET-MAD, first guess at the structure, which DFT may not use (6 atoms): 8 s on 4 vCPUs (AMD EPYC).", "r²SCAN single point, 4 runs (6 atoms): from 7 s (100 k-points) to 12 s (392 k-points) on 4 vCPUs (Intel Xeon), summing to 38 s.", "r²SCAN relaxation (6 atoms, 144 k-points, 5 steps): 12 s on 4 vCPUs (Intel Xeon).", "r²SCAN single point with band energies, 4 runs (6 atoms, 243 k-points): from 6 s (bands at 27 k-points) to 17 s (bands at 127 k-points) on 4 vCPUs (Intel Xeon), summing to 44 s.", "r²SCAN+SOC single point with band energies (6 atoms, 100 k-points, bands at 10 k-points): 17 s on 4 vCPUs (Intel Xeon).", "Together these used 7.9 vCPU-minutes."]}}